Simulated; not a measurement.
{"formula": "Mg2CdTe3", "space_group": "Cc", "property": "point defect", "of": {"defect": "interstitial Mg"}, "method": {"name": "HSE06 supercell at one k-point, with the atoms held where r²SCAN+rVV10 left them after a search in PBEsol, and corrected for its size", "program": "VASP 6.6.1, with our DFT code for the band gap and the permittivities, and pydefect 0.10.1 for the correction", "known_error": "This sort of defect wasn't checked systematically, but donors' levels deeper than 0.1 eV were 0.3 eV from measured ones on average, and anion vacancies' 0.5 eV."}, "notes": ["Charges from +2 to −2 were calculated, in a supercell of 48 atoms whose images lie 12.1 Å apart. There, at one mean-value k-point, away from Γ, VASP relaxed eleven defect structures with PBEsol, and then, with r²SCAN+rVV10, the best at each charge that the defect held. A relaxation stops, often at its first step in the second functional, once it is predicted to gain under 4 meV more in the first or 8 meV in the second, and that gain is counted. One that runs out of steps may have up to 50 meV left. The size correction (after Kumagai and Oba) uses a static permittivity of 8.1 to 8.2 by axis.", "The remaining notes are on the crystal's structure and ground state.", "The gap in r²SCAN+rVV10 is typically 20 to 30% too narrow, by our tests.", "With spin–orbit coupling a gap in r²SCAN+rVV10 is usually too narrow, so it needn't be nearer the real one than the gap without."], "caution": "Some of these results are doubtful; see the notes after them.", "structure": {"cell": {"a": 7.914, "b": 13.713, "c": 7.921, "beta": 109.45}, "sites": [["Mg", "4a", 0, 0.0831, 0], ["Mg", "4a", 0.0017, 0.2495, 0.5001], ["Cd", "4a", 0.0016, 0.4161, 1.0007], ["Te", "4a", 0.3733, 0.0853, 0.122], ["Te", "4a", 0.3748, 0.2524, 0.6272], ["Te", "4a", 0.3806, 0.4166, 0.1272]], "relaxed_in": "r²SCAN+rVV10", "starting_structure": "a calculated one from the Alexandria database"}, "values": {"host_band_gap_eV": 2.71, "stable_charges": null, "transition_levels": null}, "ground_state": {"method": "r²SCAN+rVV10", "program": "our DFT code", "energy_above_hull_meV_per_atom": 2, "magnetic_order": "none"}, "notes_on_the_results": {"notes": ["VASP then ran HSE06 on four of the defect's structures and on the perfect cell, with the atoms held. Those are the states that were stable in r²SCAN or might become so, and the hybrid hasn't tested any other charge. The valence-band top is the perfect cell's highest level, moved by r²SCAN's step from its k-point to the true top, and the gap of 2.7 eV is HSE06's by our DFT code. These values leave out spin–orbit coupling, which narrows the ground state's gap by 0.26 eV.", "The study in r²SCAN has these doubts. At a charge of +1 the electron is loosely trapped. In our tests such ones came out up to 1.1 eV deeper than in HSE06, so that charge's energy and levels aren't settled. A charge more negative than 0 would be unusual for this defect, and isn't counted. Whether a charge more negative than +1 is stable isn't known, since that turns on an energy that this method can't give. The hybrid ran only on its structures, so a level beside a charge of −1 isn't settled here either.", "As the Fermi level rises through the gap, the defect's charge seems to go from +2 to −1. (+2/−1) isn't settled: at a charge of +1, the study in r²SCAN, with self-interaction taken out, traps its electron, and the hybrid binds it less than that study does, and by under 0.6 eV if at all, on a structure from that study. The charge of −1 may not be stable at all, since the state at a charge of 0 may lie lower.", "Counting from the valence-band top, the study from r²SCAN+rVV10's energies, in the same gap, has (+2/+1) at 2.04 eV; (+1/−1) unsettled at 2.39 eV. That study's energy at a charge of +1 isn't plain r²SCAN's, whose self-interaction tends to spread a carrier. The trapped electron's energy is taken from its orbital, as calculated in the same structure without that carrier. Not all of that study's levels are settled.", "At a charge of +2, it has 4 Te at 2.77 to 2.81 Å and 1 Cd at 3.34 Å. At a charge of −1, with one unpaired electron and 44% of the atoms' spin on one Mg and one Te, it has 3 Te at 2.80 to 2.91 Å, 1 Cd at 3.03 Å and 1 Mg at 3.40 Å, and one Cd atom has moved 2.3 Å away from it.", "With self-interaction taken out, the study in r²SCAN traps an electron 0.67 eV from the conduction-band bottom, at a charge of +1. Methods can differ by half an eV or more on such a carrier, even on one structure.", "At a charge of −1 the defect has more electrons than its kind usually holds. The extra electrons may be trapped on the host's atoms beside it, and no run shows whether they would be lower if trapped far away.", "These further numbers aren't settled. A state at a charge of +1 isn't counted, since a carrier is bound less than in r²SCAN with its self-interaction taken out. If it is counted, then by HSE06's own states, at +2, +1 and −1, (+2/−1) lies 0.36 eV below the conduction-band bottom, and the metastable (+2/+1) lies 0.27 eV below the conduction-band bottom. At a charge of +1 another structure lies 0.05 eV lower, but there a carrier has a wide orbital, which in so small a cell gains too much by exchange with itself.", "Only its likeliest places were calculated, so a lower one may have been missed. At a charge of −1 it has pushed one Cd so far that it may have taken that atom's site, and left that atom as the interstitial. The two may then cost less apart. Only the nearest neighbours are listed, so longer bonds may be left out.", "HSE06 often makes so wide a gap too narrow, by a few tenths of an eV or, in the widest, by over 2 eV, so levels may lie further from one edge or both than is given, and one just inside the true gap may be missed."]}, "run_times": {"this_property": ["Our DFT code, r²SCAN single point, 2 runs (12 atoms): 36 s (3×3×3 k-mesh) and 56 s (96 k-points) on 4 vCPUs (Intel Xeon Platinum 8488C).", "Our DFT code, r²SCAN single point with band energies, 3 runs (12 atoms): from 12 s (3×3×3 k-mesh, bands at 5 k-points) to 37 s (3×3×3 k-mesh, bands at 80 k-points) on 4 vCPUs (AMD EPYC), summing to 81 s.", "Our DFT code, HSE06 single point with band energies (12 atoms, 3×3×3 k-mesh, bands at 1 k-point): 86 s on 16 vCPUs (AMD EPYC).", "Our DFT code, r²SCAN DFPT Γ-point phonons, permittivity and Born charges with their ground state (12 atoms, 36 k-points, further k-points of its own for the field's response): 77 s on 16 vCPUs (AMD EPYC).", "pydefect, finite-size charge corrections, 23 runs: 2 to 4 s each on 4 vCPUs, summing to 61 s.", "Its runs, timed or not, include those on the perfect crystal, and the semilocal search for the defect's structures."]}}